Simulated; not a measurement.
{"formula": "MoFe4Al3", "space_group": "P4/mmm", "property": "magnetic ground state among collinear orders", "method": {"name": "r²SCAN", "program": "dft", "known_error": "On metals of V to Ni other than oxides and halides in our tests, it told rightly whether a magnet has a net moment or is an antiferromagnet in 82 of 96, made strong magnets' net moments 14% too large on average, and gave moments to 13 of 22 that have no magnetic order. Its competing phases and elements may have used any of our builds. Put on one zero, their energies agreed within 0.13 meV per atom in nine of ten, but about one magnetic run in fifty ended in another state."}, "notes": ["The moments are spins alone, and a site's is that within a sphere whose radius is about 0.4 of its atom's shortest bond.", "r²SCAN puts the magnetic metals Cr, Fe and Co too low in energy beside many of their compounds, so one that has been made can seem unstable, most of all where that element is among its competing phases.", "Plain r²SCAN's moments in the antiferromagnetic metals that we tested were about right where the measured ones are large, but 1 to 2 μB too high where those are about 2 μB or less. Plain r²SCAN also gives moments, small or large, to many metals that have no magnetic order."], "caution": "Some of these results are doubtful; see the notes after them.", "values": {"magnetic_order": "antiferromagnetic", "kind_of_order_is_decided_in_this_method": true, "net_moment_μB_per_formula_unit": 0.0, "site_moments_μB": {"Fe": [2.29, -2.29]}, "list_of_orders": [{"order": "the ground state's order (spins opposed in none of the Fe–Fe pairs at 2.78 Å, none at 2.91 Å and half at 3.00 Å)", "energy_meV_per_magnetic_atom": -186}, {"order": "spins opposed in all of the Fe–Fe pairs at 2.78 Å, all at 2.91 Å and none at 3.00 Å", "energy_meV_per_magnetic_atom": -167}, {"order": "spins opposed in none of the Fe–Fe pairs at 2.78 Å, all at 2.91 Å and none at 3.00 Å", "energy_meV_per_magnetic_atom": -164}, {"order": "spins opposed in none of the Fe–Fe pairs at 2.78 Å, none at 2.91 Å and all at 3.00 Å", "energy_meV_per_magnetic_atom": -134}, {"order": "parallel spins", "energy_meV_per_magnetic_atom": 0}]}, "structure": {"cell": {"a": 4.247, "c": 5.689}, "sites": [["Mo", "1a", 0, 0, 0], ["Fe", "4i", 0, 0.5, 0.2553], ["Al", "1b", 0, 0, 0.5], ["Al", "1c", 0.5, 0.5, 0], ["Al", "1d", 0.5, 0.5, 0.5]], "relaxed_in": "r²SCAN", "starting_structure": "a calculated one from the Alexandria database"}, "ground_state": {"method": "r²SCAN", "program": "dft", "energy_above_hull_meV_per_atom": 105}, "notes_on_the_results": {"notes": ["By their coarse meshes of k-points, the list's energies can be several meV off.", "Spins are parallel out to 2.91 Å, and opposed in half of the Fe–Fe pairs at 3.00 Å and in half at 4.10 Å. The spins form alternating (110) layers, 3.0 Å apart.", "This is the lowest state found from 29 collinear starts. The list's distances and energies, per Fe, are from rougher runs with fewer k-points, on one structure close to the final one. With the two compared states relaxed and with the full k-points, this state lies 65 meV per Fe below the state without moments. The list leaves out further states, from −99 up.", "In its magnetic order, a distortion strains the crystal by up to 0.9%, which is averaged out in the structure that is given."]}}